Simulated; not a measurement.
{"formula": "RbK(NO3)2", "space_group": "C2/c", "property": "refractive index and optical absorption", "method": {"name": "r²SCAN by independent particles, moved to HSE06's gap, without excitons, local fields, phonons or spin–orbit coupling", "program": "dft", "known_error": "In our tests on 54 crystals with direct gaps over 1.2 eV, it missed the refractive index measured below the gap by 3% on average, while Abbe numbers were about a quarter too high, and absorption near the edge was often only half the measured."}, "notes": ["Local fields, which are strong in a molecule or a molecular ion, would lower the index most along its bonds, and can halve the birefringence.", "The nitrate ion also absorbs light near 4.1 eV, by an excitation within the ion, which a band gap leaves out (in water at 303 nm: Holliman et al., 2017, Sci. Rep. 7, 11105).", "Coordinates of k are in the reciprocal axes of the conventional cell.", "The remaining notes are on the crystal's structure and ground state.", "The gap in r²SCAN is typically 20 to 30% too narrow, by our tests."], "values": {"refractive_index_at_long_wavelengths": 1.51, "electronic_permittivity": 2.27, "refractive_index_at_589_nm": 1.52, "refractive_index_at_589_nm_by_polarisation": {"at 31° from c": 1.36, "along b": 1.59, "at 51° from a": 1.61}, "birefringence_at_long_wavelengths": 0.236, "birefringence_at_589_nm": 0.253, "abbe_number": 44, "onset_of_direct_absorption_at_1_per_μm_eV": 6.47, "onset_above_band_gap_eV": 1.31, "onset_of_direct_absorption_at_10_per_μm_eV": 6.58, "direct_absorption_at_589_nm_per_μm": 0, "efficiency_of_an_ideal_solar_cell_0.5_μm_thick_by_direct_absorption_percent": 0.0}, "structure": {"cell": {"a": 9.031, "b": 10.976, "c": 7.353, "beta": 110}, "sites": [["Rb", "4e", 0, 0.141, 0.25], ["K", "4e", 0, 0.6033, 0.25], ["N", "8f", 0.2432, 0.3778, 0.2816], ["O", "8f", 0.1162, 0.3787, 0.1414], ["O", "8f", 0.182, 0.2196, 0.6671], ["O", "8f", 0.2062, 0.0255, 0.6271]], "relaxed_in": "r²SCAN", "starting_structure": "a calculated one from the Alexandria database"}, "ground_state": {"method": "r²SCAN", "program": "dft", "energy_above_hull_meV_per_atom": 8, "magnetic_order": "none"}, "notes_on_the_results": {"notes": ["Every transition is moved up by 1.49 eV, which makes the least direct gap 5.15 eV, as in HSE06. That is also its band gap.", "The transition across r²SCAN's least direct gap, at the zone-boundary point k = (0, 1, 0), is forbidden or nearly so: its Kane energy 2|p|²/m is under 0.01 eV. The first transition at that point whose mean Kane energy is 1 eV or more lies 1.32 eV higher.", "Direct absorption that is under 1 per μm, but can still matter in a thick piece, begins at the least direct gap of 5.15 eV.", "Some polarisation reaches 1 per μm at 6.45 eV, and at 6.73 eV all of them do, a spread of 0.27 eV. The first polarisation lies at 49° from a and the last at 27° from c, 88° apart.", "Up to 12 eV, the mean ε₂, smoothed by 0.1 eV, has a peak of 5.4 at 7.2 eV.", "The onsets share the error of HSE06's gap. In our tests on crystals other than halides to which it gave 4 to 6 eV, HSE06 missed 14 measured band gaps by 0.4 eV on average, nearly always too narrow, and 28 edges of absorption by as much, either way."]}, "run_times": {"this_property": ["HSE06 single point with band energies (20 atoms, 18 k-points, bands at 4 k-points): 17 s on 16 vCPUs (Intel Xeon).", "r²SCAN single point with independent-particle optics (20 atoms, 48 k-points, 133 bands, k·p interpolation between the k-points): 92 s on 4 vCPUs (Intel Xeon).", "r²SCAN single point with independent-particle optics (20 atoms, 48 k-points, 1 k-point for the optics, 38 empty bands): 42 s on 4 vCPUs (Intel Xeon).", "Together these used 13 vCPU-minutes."]}}